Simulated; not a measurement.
{"formula": "NaMn(CN)3", "space_group": "R-3", "property": "effective masses", "method": {"name": "r²SCAN without spin–orbit coupling or phonons, as the bare bands' conductivity masses, averaged over each edge's carriers at 300 K", "program": "The DFT code and BoltzTraP2 26.3.1", "known_error": "We have no test on magnets, whose masses depend strongly on the functional."}, "notes": ["A carrier's mass is the harmonic mean over directions.", "The distance to the next band is the least at one k-point, among the states within 0.1 eV of the edge.", "The masses are averaged over magnetic domains.", "The moments are held in their order, which a real crystal may have lost at 300 K. Another order, even of nearly the same energy, can halve or double a heavy mass.", "The remaining notes are on the crystal's structure and ground state.", "r²SCAN can choose the wrong magnetic order, or give one to a crystal that really has none."], "caution": "Some of these results are doubtful; see the notes after them.", "values": {"electron_mass_mₑ": 1.7, "electron_masses_by_direction_mₑ": {"in the ab plane": 1.4, "along c": 2.9}, "electron_density_of_states_mass_mₑ": 2.3, "effective_density_of_conduction_states_at_300_K_per_cm3": 8.7e+19, "distance_to_the_next_conduction_band_of_its_spin_eV": 2.31, "hole_mass_mₑ": 2.6, "hole_masses_by_direction_mₑ": {"in the ab plane": 3.1, "along c": 1.9}, "hole_density_of_states_mass_mₑ": 2.7, "effective_density_of_valence_states_at_300_K_per_cm3": 1.1e+20, "distance_to_the_next_valence_band_of_its_spin_eV": 0.1}, "structure": {"cell": {"a": 6.435, "c": 19.469}, "sites": [["Na", "6c", 0, 0, 0.1861], ["Mn", "3a", 0, 0, 0], ["Mn", "3b", 0, 0, 0.5], ["C", "18f", 0.0284, 0.2488, 0.0608], ["N", "18f", 0.0051, 0.2863, 0.437]], "relaxed_in": "r²SCAN", "starting_structure": "a measured one from the Crystallography Open Database"}, "ground_state": {"method": "r²SCAN", "program": "dft", "energy_above_hull_meV_per_atom": 196, "magnetic_order": "antiferromagnetic", "kind_of_order_is_decided_in_this_method": false}, "notes_on_the_results": {"notes": ["The gap of these bands, 0.44 eV, is well under HSE06's, 2.08, but HSE06 can overstate the gaps of such compounds, so either may be the nearer.", "The real crystal may be a metal, without these band edges.", "The magnetic cell is twice as large as the crystal's primitive cell. That folds the bands, so the next band can be the same one, brought from another wavevector.", "The remaining notes are on the crystal's structure and ground state.", "The magnetic order is undecided, since the lowest states are too close to rank with confidence.", "In its magnetic order, a distortion strains the crystal by up to 0.9% and shifts atoms by up to 0.04 Å, which is averaged out in the structure that is given.", "Without a U, the gap in r²SCAN of a compound with moments on an open d shell can be several times too narrow."]}, "run_times": {"this_property": ["r²SCAN single point with band energies, 5 runs (32 atoms, 128 k-points, spin-polarised): from 64 s (bands at 71 k-points) to 1.7 min (bands at 320 k-points) on 16 vCPUs (AMD EPYC), summing to 7.1 min.", "BoltzTraP2, band interpolation and Boltzmann transport (32 atoms, 8 bands, 583 irreducible k-points): 7 s on 4 vCPUs (AMD EPYC).", "Together these used 1.9 vCPU-hours."]}}